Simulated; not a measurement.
{"series": "dissociative adsorption, as the reaction changes (crystal: Si; face: (001)-2×1 with unrebonded SB steps; cover of the other sites: H; at two neighbouring atoms of a step's edge (bare Si and bare Si))", "what_changes": "the reaction", "about": "These values are gathered from the members' own records, and the series may have further members that aren't given here. A pair of members is compared in the methods that have both. The methods disagree on it if two put it in opposite orders, each by more than any stated margin, and it's otherwise too close to tell if one is within that margin. Signs are counted likewise. A percentage is null where the mean size is within the margin. Agreement between methods doesn't show that they're right.", "quantities": [{"quantity": "the barrier from the lowest earlier minimum on the surface to the saddle, in eV"}, {"quantity": "the largest rise on the whole way from the reactants to the products, any desorption included, in eV"}, {"quantity": "the saddle's energy from the gas, in eV"}, {"quantity": "the adsorption energy, in eV", "methods_and_checks": ["Plane-wave PAW DFT on slabs in the DFT code, with no zero-point terms. A learned potential proposed the structures, r²SCAN+rVV10 converged them, and any other method is a single point on those. This sort of step missed our check against measurements. Against 3 measured activation energies of hydrides' and HCl's sticking on Si(001) and Ge(001), with zero-point terms added and the lowest of our mechanisms for each, r²SCAN+rVV10 was off by 0.33 eV on average (98% of their mean size), and too low in each. On the same structures the error was 0.26 eV (77%) in HSE06-D3(BJ), 0.21 eV (62%) in rev-vdW-DF2, 0.19 eV (57%) in RPBE. An apparent activation energy of sticking is only a rough measure of the saddle's energy from the gas. RPBE has no dispersion term, so can put a state that dispersion binds, as it does a large adsorbed molecule, far too high. The methods' agreement is therefore also counted without it."], "members": [{"member": "AsH₂C(CH₃)₃(g) → AsHC(CH₃)₃* + H*", "note": "Its own record lists a doubt.", "r²SCAN+rVV10": -1.09, "HSE06-D3(BJ)": -1.42, "rev-vdW-DF2": -1.14, "RPBE": -0.12}, {"member": "AsH₃(g) → AsH₂* + H*", "note": "Its own record lists a doubt.", "r²SCAN+rVV10": -0.63, "HSE06-D3(BJ)": -0.91, "rev-vdW-DF2": -0.7, "RPBE": -0.06}, {"member": "BCl₃(g) → BCl₂* + Cl*", "note": "Its own record lists a doubt.", "r²SCAN+rVV10": -0.63, "HSE06-D3(BJ)": -0.84, "rev-vdW-DF2": -0.84, "RPBE": 0.34}, {"member": "BH₃(g) → BH₂* + H*", "note": "Its own record lists a doubt.", "r²SCAN+rVV10": -1.08, "HSE06-D3(BJ)": -1.15, "rev-vdW-DF2": -1.25, "RPBE": -0.71}, {"member": "B₂H₆(g) → BH₃* + BH₃(g)", "note": "Its own record lists a doubt.", "r²SCAN+rVV10": -0.22, "HSE06-D3(BJ)": -0.29, "rev-vdW-DF2": -0.23, "RPBE": 0.16}, {"member": "Ga(CH₃)₃(g) → Ga(CH₃)₂* + CH₃*", "note": "Its own record lists a doubt.", "r²SCAN+rVV10": -0.47, "HSE06-D3(BJ)": -0.59, "rev-vdW-DF2": -0.44, "RPBE": 0.5}, {"member": "GeCl₄(g) → GeCl₃* + Cl*", "r²SCAN+rVV10": -0.41, "HSE06-D3(BJ)": -0.58, "rev-vdW-DF2": -0.42, "RPBE": 0.25}, {"member": "GeH₄(g) → GeH₃* + H*", "note": "Its own record lists a doubt.", "r²SCAN+rVV10": -0.22, "HSE06-D3(BJ)": -0.34, "rev-vdW-DF2": -0.21, "RPBE": 0.19}, {"member": "Ge₂H₆(g) → GeH₃* + GeH₃*", "r²SCAN+rVV10": -0.39, "HSE06-D3(BJ)": -0.61, "rev-vdW-DF2": -0.38, "RPBE": 0.39}, {"member": "Ge₂H₆(g) → Ge₂H₅* + H*", "note": "Its own record lists a doubt.", "r²SCAN+rVV10": -0.39, "HSE06-D3(BJ)": -0.61, "rev-vdW-DF2": -0.38, "RPBE": 0.38}, {"member": "H₂O(g) → OH* + H*", "note": "Its own record lists a doubt.", "r²SCAN+rVV10": -0.89, "HSE06-D3(BJ)": -0.89, "rev-vdW-DF2": -0.99, "RPBE": -0.47}, {"member": "NH₃(g) → NH₂* + H*", "note": "Its own record lists a doubt.", "r²SCAN+rVV10": -1.44, "HSE06-D3(BJ)": -1.53, "rev-vdW-DF2": -1.52, "RPBE": -0.97}, {"member": "PH₃(g) → PH₂* + H*", "note": "Its own record lists a doubt.", "r²SCAN+rVV10": -0.93, "HSE06-D3(BJ)": -1.14, "rev-vdW-DF2": -1.01, "RPBE": -0.36}, {"member": "SbH₃(g) → SbH₂* + H*", "note": "Its own record lists a doubt.", "r²SCAN+rVV10": -0.7, "HSE06-D3(BJ)": -0.99, "rev-vdW-DF2": -0.76, "RPBE": -0.1}, {"member": "SiCl₄(g) → SiCl₃* + Cl*", "note": "Its own record lists a doubt.", "r²SCAN+rVV10": -0.37, "HSE06-D3(BJ)": -0.54, "rev-vdW-DF2": -0.38, "RPBE": 0.25}, {"member": "SiHCl₃(g) → SiCl₃* + H*", "note": "Its own record lists a doubt.", "r²SCAN+rVV10": -0.38, "HSE06-D3(BJ)": -0.57, "rev-vdW-DF2": -0.38, "RPBE": 0.28}, {"member": "SiHCl₃(g) → SiHCl₂* + Cl*", "note": "Its own record lists a doubt.", "r²SCAN+rVV10": -0.38, "HSE06-D3(BJ)": -0.58, "rev-vdW-DF2": -0.39, "RPBE": 0.31}, {"member": "SiH₂Cl₂(g) → SiHCl₂* + H*", "note": "Its own record lists a doubt.", "r²SCAN+rVV10": -0.35, "HSE06-D3(BJ)": -0.52, "rev-vdW-DF2": -0.36, "RPBE": 0.25}, {"member": "SiH₂Cl₂(g) → SiH₂Cl* + Cl*", "note": "Its own record lists a doubt.", "r²SCAN+rVV10": -0.35, "HSE06-D3(BJ)": -0.53, "rev-vdW-DF2": -0.35, "RPBE": 0.26}, {"member": "SiH₃CH₃(g) → SiH₂CH₃* + H*", "note": "Its own record lists a doubt.", "r²SCAN+rVV10": -0.27, "HSE06-D3(BJ)": -0.45, "rev-vdW-DF2": -0.47, "RPBE": 0.29}, {"member": "SiH₃CH₃(g) → SiH₃* + CH₃*", "note": "Its own record lists a doubt. The program warned of one of its states in rev-vdW-DF2.", "r²SCAN+rVV10": -0.27, "HSE06-D3(BJ)": -0.41, "rev-vdW-DF2": -0.28, "RPBE": 0.22}, {"member": "SiH₃Cl(g) → SiH₂Cl* + H*", "note": "Its own record lists a doubt.", "r²SCAN+rVV10": -0.29, "HSE06-D3(BJ)": -0.44, "rev-vdW-DF2": -0.3, "RPBE": 0.21}, {"member": "SiH₃Cl(g) → SiH₃* + Cl*", "note": "Its own record lists a doubt.", "r²SCAN+rVV10": -0.3, "HSE06-D3(BJ)": -0.45, "rev-vdW-DF2": -0.3, "RPBE": 0.24}, {"member": "SiH₄(g) → SiH₃* + H*", "note": "Its own record lists a doubt.", "r²SCAN+rVV10": -0.21, "HSE06-D3(BJ)": -0.33, "rev-vdW-DF2": -0.22, "RPBE": 0.18}, {"member": "Si₂H₆(g) → SiH₃* + SiH₃*", "note": "Its own record lists a doubt.", "r²SCAN+rVV10": -0.38, "HSE06-D3(BJ)": -0.61, "rev-vdW-DF2": -0.38, "RPBE": 0.44}, {"member": "Si₂H₆(g) → Si₂H₅* + H*", "note": "Its own record lists a doubt.", "r²SCAN+rVV10": -0.38, "HSE06-D3(BJ)": -0.61, "rev-vdW-DF2": -0.39, "RPBE": 0.42}, {"member": "Si₃H₈(g) → SiH(SiH₃)₂* + H*", "note": "Its own record lists a doubt. The program warned of one of its states in rev-vdW-DF2.", "r²SCAN+rVV10": -0.46, "HSE06-D3(BJ)": -0.75, "rev-vdW-DF2": -0.49, "RPBE": 0.49}, {"member": "Si₃H₈(g) → Si₂H₅* + SiH₃*", "note": "Its own record lists a doubt.", "r²SCAN+rVV10": -0.47, "HSE06-D3(BJ)": -0.76, "rev-vdW-DF2": -0.49, "RPBE": 0.5}, {"member": "SnH₄(g) → SnH₃* + H*", "note": "Its own record lists a doubt.", "r²SCAN+rVV10": -0.25, "HSE06-D3(BJ)": -0.4, "rev-vdW-DF2": -0.24, "RPBE": 0.2}], "agreement": {"margin": 0.03, "all methods but RPBE": {"on_each_member's_sign": {"agree": 29, "disagree": 0}, "on_each_pair's_order": {"agree": 320, "disagree": 14, "too_close_to_tell": 72}}, "all methods": {"on_each_member's_sign": {"agree": 7, "disagree": 22}, "on_each_pair's_order": {"agree": 172, "disagree": 181, "too_close_to_tell": 53}}, "HSE06-D3(BJ) against r²SCAN+rVV10": {"on_each_member's_sign": {"agree": 29, "disagree": 0}, "on_each_pair's_order": {"agree": 340, "disagree": 1, "too_close_to_tell": 65}, "mean_difference": -0.181, "mean_absolute_difference_as_percent_of_the_mean_size": 35.9, "mean_absolute_difference_in_changes_between_members_as_percent_of_their_mean_size": 27.6}, "rev-vdW-DF2 against r²SCAN+rVV10": {"on_each_member's_sign": {"agree": 29, "disagree": 0}, "on_each_pair's_order": {"agree": 329, "disagree": 11, "too_close_to_tell": 66}, "mean_difference": -0.0376, "mean_absolute_difference_as_percent_of_the_mean_size": 8.4, "mean_absolute_difference_in_changes_between_members_as_percent_of_their_mean_size": 19.8}, "RPBE against r²SCAN+rVV10": {"on_each_member's_sign": {"agree": 7, "disagree": 22}, "on_each_pair's_order": {"agree": 179, "disagree": 151, "too_close_to_tell": 76}, "mean_difference": 0.64, "mean_absolute_difference_as_percent_of_the_mean_size": 127.1, "mean_absolute_difference_in_changes_between_members_as_percent_of_their_mean_size": 72.2}}}, {"quantity": "the reaction energy, in eV", "methods_and_checks": ["Plane-wave PAW DFT on slabs in the DFT code, with no zero-point terms. A learned potential proposed the structures, r²SCAN+rVV10 converged them, and any other method is a single point on those. This sort of step missed our check against measurements. Against 3 measured activation energies of hydrides' and HCl's sticking on Si(001) and Ge(001), with zero-point terms added and the lowest of our mechanisms for each, r²SCAN+rVV10 was off by 0.33 eV on average (98% of their mean size), and too low in each. On the same structures the error was 0.26 eV (77%) in HSE06-D3(BJ), 0.21 eV (62%) in rev-vdW-DF2, 0.19 eV (57%) in RPBE. An apparent activation energy of sticking is only a rough measure of the saddle's energy from the gas. RPBE has no dispersion term, so can put a state that dispersion binds, as it does a large adsorbed molecule, far too high. The methods' agreement is therefore also counted without it."], "members": [{"member": "AsH₂C(CH₃)₃(g) → AsHC(CH₃)₃* + H*", "note": "Its own record lists a doubt.", "r²SCAN+rVV10": -2.6, "HSE06-D3(BJ)": -2.84, "rev-vdW-DF2": -2.6, "RPBE": -1.54}, {"member": "AsH₃(g) → AsH₂* + H*", "note": "Its own record lists a doubt.", "r²SCAN+rVV10": -2.58, "HSE06-D3(BJ)": -2.75, "rev-vdW-DF2": -2.56, "RPBE": -1.95}, {"member": "BCl₃(g) → BCl₂* + Cl*", "note": "Its own record lists a doubt.", "r²SCAN+rVV10": -2.36, "HSE06-D3(BJ)": -2.52, "rev-vdW-DF2": -2.37, "RPBE": -1.33}, {"member": "BH₃(g) → BH₂* + H*", "note": "Its own record lists a doubt.", "r²SCAN+rVV10": -2.38, "HSE06-D3(BJ)": -2.39, "rev-vdW-DF2": -2.39, "RPBE": -1.96}, {"member": "B₂H₆(g) → BH₃* + BH₃(g)", "note": "Its own record lists a doubt.", "r²SCAN+rVV10": 1.07, "HSE06-D3(BJ)": 1.04, "rev-vdW-DF2": 0.81, "RPBE": 1.12}, {"member": "Ga(CH₃)₃(g) → Ga(CH₃)₂* + CH₃*", "note": "Its own record lists a doubt.", "r²SCAN+rVV10": -2.89, "HSE06-D3(BJ)": -3.06, "rev-vdW-DF2": -2.86, "RPBE": -1.76}, {"member": "GaCl₃(g) → GaCl₂* + Cl*", "note": "Its own record lists a doubt.", "r²SCAN+rVV10": -2.87, "HSE06-D3(BJ)": -3.1, "rev-vdW-DF2": -2.91, "RPBE": -1.83}, {"member": "GeCl₄(g) → GeCl₃* + Cl*", "r²SCAN+rVV10": -2.88, "HSE06-D3(BJ)": -3.16, "rev-vdW-DF2": -2.95, "RPBE": -1.66}, {"member": "GeH₄(g) → GeH₃* + H*", "note": "Its own record lists a doubt.", "r²SCAN+rVV10": -2.43, "HSE06-D3(BJ)": -2.59, "rev-vdW-DF2": -2.41, "RPBE": -1.8}, {"member": "Ge₂H₆(g) → GeH₃* + GeH₃*", "r²SCAN+rVV10": -2.43, "HSE06-D3(BJ)": -2.74, "rev-vdW-DF2": -2.43, "RPBE": -1.45}, {"member": "Ge₂H₆(g) → Ge₂H₅* + H*", "note": "Its own record lists a doubt.", "r²SCAN+rVV10": -2.61, "HSE06-D3(BJ)": -2.85, "rev-vdW-DF2": -2.61, "RPBE": -1.75}, {"member": "H₂O(g) → OH* + H*", "note": "Its own record lists a doubt.", "r²SCAN+rVV10": -2.9, "HSE06-D3(BJ)": -2.79, "rev-vdW-DF2": -2.84, "RPBE": -2.39}, {"member": "NH₃(g) → NH₂* + H*", "note": "Its own record lists a doubt.", "r²SCAN+rVV10": -2.48, "HSE06-D3(BJ)": -2.44, "rev-vdW-DF2": -2.45, "RPBE": -1.92}, {"member": "PH₃(g) → PH₂* + H*", "note": "Its own record lists a doubt.", "r²SCAN+rVV10": -2.45, "HSE06-D3(BJ)": -2.58, "rev-vdW-DF2": -2.43, "RPBE": -1.85}, {"member": "SbH₃(g) → SbH₂* + H*", "note": "Its own record lists a doubt.", "r²SCAN+rVV10": -2.71, "HSE06-D3(BJ)": -2.94, "rev-vdW-DF2": -2.68, "RPBE": -2.01}, {"member": "SiCl₄(g) → SiCl₃* + Cl*", "note": "Its own record lists a doubt.", "r²SCAN+rVV10": -2.15, "HSE06-D3(BJ)": -2.49, "rev-vdW-DF2": -2.24, "RPBE": -0.99}, {"member": "SiHCl₃(g) → SiCl₃* + H*", "note": "Its own record lists a doubt.", "r²SCAN+rVV10": -2.18, "HSE06-D3(BJ)": -2.46, "rev-vdW-DF2": -2.22, "RPBE": -1.15}, {"member": "SiHCl₃(g) → SiHCl₂* + Cl*", "note": "Its own record lists a doubt.", "r²SCAN+rVV10": -2.34, "HSE06-D3(BJ)": -2.64, "rev-vdW-DF2": -2.39, "RPBE": -1.29}, {"member": "SiH₂Cl₂(g) → SiHCl₂* + H*", "note": "Its own record lists a doubt.", "r²SCAN+rVV10": -2.39, "HSE06-D3(BJ)": -2.62, "rev-vdW-DF2": -2.4, "RPBE": -1.49}, {"member": "SiH₂Cl₂(g) → SiH₂Cl* + Cl*", "note": "Its own record lists a doubt.", "r²SCAN+rVV10": -2.29, "HSE06-D3(BJ)": -2.54, "rev-vdW-DF2": -2.33, "RPBE": -1.38}, {"member": "SiH₃CH₃(g) → SiH₂CH₃* + H*", "note": "Its own record lists a doubt.", "r²SCAN+rVV10": -2.37, "HSE06-D3(BJ)": -2.56, "rev-vdW-DF2": -2.38, "RPBE": -1.64}, {"member": "SiH₃CH₃(g) → SiH₃* + CH₃*", "note": "Its own record lists a doubt.", "r²SCAN+rVV10": -2.23, "HSE06-D3(BJ)": -2.44, "rev-vdW-DF2": -2.25, "RPBE": -1.42}, {"member": "SiH₃Cl(g) → SiH₂Cl* + H*", "note": "Its own record lists a doubt.", "r²SCAN+rVV10": -2.37, "HSE06-D3(BJ)": -2.57, "rev-vdW-DF2": -2.38, "RPBE": -1.65}, {"member": "SiH₃Cl(g) → SiH₃* + Cl*", "note": "Its own record lists a doubt.", "r²SCAN+rVV10": -2.3, "HSE06-D3(BJ)": -2.53, "rev-vdW-DF2": -2.34, "RPBE": -1.51}, {"member": "SiH₄(g) → SiH₃* + H*", "note": "Its own record lists a doubt.", "r²SCAN+rVV10": -2.29, "HSE06-D3(BJ)": -2.45, "rev-vdW-DF2": -2.28, "RPBE": -1.69}, {"member": "Si₂H₆(g) → SiH₃* + SiH₃*", "note": "Its own record lists a doubt.", "r²SCAN+rVV10": -2.42, "HSE06-D3(BJ)": -2.71, "rev-vdW-DF2": -2.43, "RPBE": -1.45}, {"member": "Si₂H₆(g) → Si₂H₅* + H*", "note": "Its own record lists a doubt.", "r²SCAN+rVV10": -2.46, "HSE06-D3(BJ)": -2.7, "rev-vdW-DF2": -2.46, "RPBE": -1.6}, {"member": "Si₃H₈(g) → SiH(SiH₃)₂* + H*", "note": "Its own record lists a doubt.", "r²SCAN+rVV10": -2.55, "HSE06-D3(BJ)": -2.88, "rev-vdW-DF2": -2.57, "RPBE": -1.46}, {"member": "Si₃H₈(g) → Si₂H₅* + SiH₃*", "note": "Its own record lists a doubt.", "r²SCAN+rVV10": -2.47, "HSE06-D3(BJ)": -2.81, "rev-vdW-DF2": -2.5, "RPBE": -1.34}, {"member": "SnCl₄(g) → SnCl₃* + Cl*", "note": "Its own record lists a doubt.", "r²SCAN+rVV10": -3.02, "HSE06-D3(BJ)": -3.33, "rev-vdW-DF2": -3.08, "RPBE": -1.8}, {"member": "SnH₄(g) → SnH₃* + H*", "note": "Its own record lists a doubt.", "r²SCAN+rVV10": -2.61, "HSE06-D3(BJ)": -2.81, "rev-vdW-DF2": -2.58, "RPBE": -1.93}], "agreement": {"margin": 0.03, "all methods but RPBE": {"on_each_member's_sign": {"agree": 31, "disagree": 0}, "on_each_pair's_order": {"agree": 363, "disagree": 30, "too_close_to_tell": 72}}, "all methods": {"on_each_member's_sign": {"agree": 31, "disagree": 0}, "on_each_pair's_order": {"agree": 258, "disagree": 152, "too_close_to_tell": 55}}, "HSE06-D3(BJ) against r²SCAN+rVV10": {"on_each_member's_sign": {"agree": 31, "disagree": 0}, "on_each_pair's_order": {"agree": 365, "disagree": 30, "too_close_to_tell": 70}, "mean_difference": -0.204, "mean_absolute_difference_as_percent_of_the_mean_size": 8.7, "mean_absolute_difference_in_changes_between_members_as_percent_of_their_mean_size": 24.7}, "rev-vdW-DF2 against r²SCAN+rVV10": {"on_each_member's_sign": {"agree": 31, "disagree": 0}, "on_each_pair's_order": {"agree": 402, "disagree": 0, "too_close_to_tell": 63}, "mean_difference": -0.0184, "mean_absolute_difference_as_percent_of_the_mean_size": 1.4, "mean_absolute_difference_in_changes_between_members_as_percent_of_their_mean_size": 11.1}, "RPBE against r²SCAN+rVV10": {"on_each_member's_sign": {"agree": 31, "disagree": 0}, "on_each_pair's_order": {"agree": 311, "disagree": 89, "too_close_to_tell": 65}, "mean_difference": 0.841, "mean_absolute_difference_as_percent_of_the_mean_size": 34.3, "mean_absolute_difference_in_changes_between_members_as_percent_of_their_mean_size": 64.1}}}]}